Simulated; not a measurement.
{"formula": "C20H14", "space_group": "P2_1", "property": "orbital make-up of the electronic states", "method": {"name": "r²SCAN+rVV10, with Löwdin's projections of the states", "program": "our DFT code", "known_error": "In our tests on 61 crystals, our DFT code and VASP agreed within 0.05 eV on a centre and 1 point on a share nine times in ten, but another choice of orbitals often changes a share by 10 to 60% of itself, and typically moves a centre by 0.1 eV, or by 0.3 for an early metal's d and 0.7 for a metal's p."}, "notes": ["Our DFT code projects the states on free atoms' orbitals, made orthogonal by Löwdin's method, and our own script averages over energy, so counts and shares are approximate.", "A shell's centre is the mean energy of the middle 80% of its filled states, over all its element's atoms, and its marks are the means around their 10% and 90% points. Its count includes its share of the bonds, so a formally empty shell has one too.", "Energies are from the valence-band top, and states are counted down to −12 eV, or −17 for C 2p. A shell may have gaps between its marks, so its centre is a mean and needn't be a level. Weight in a distant band can pull a mark far out, and the centre too.", "The shares of the highest filled and the lowest empty state are means over any states that are degenerate with them. Those within 0.3 eV can differ, since a flatter band nearby can outweigh that state.", "The rest of the states lies in shells that aren't named, such as most elements' outer s, or in no orbital, as between the atoms.", "The remaining notes are on the crystal's structure and ground state.", "In a crystal of molecules, the gap in r²SCAN+rVV10 was typically 35 to 45% narrower than by G₀W₀ in our tests."], "structure": {"cell": {"a": 6.393, "b": 7.305, "c": 13.796, "beta": 95.6}, "sites": [["C", "2a", 0.0003, 0, 0.4068], ["C", "2a", 0.0364, 0.0329, 0.5076], ["C", "2a", 0.0594, 0.4386, 0.7949], ["C", "2a", 0.1286, 0.8902, 0.2557], ["C", "2a", 0.1502, 0.0676, 0.9706], ["C", "2a", 0.1628, 0.9186, 0.3572], ["C", "2a", 0.1751, 0.0222, 0.8747], ["C", "2a", 0.1912, 0.548, 0.6474], ["C", "2a", 0.2206, 0.5175, 0.7461], ["C", "2a", 0.226, 0.9892, 0.5606], ["C", "2a", 0.2429, 0.0265, 0.6642], ["C", "2a", 0.2366, 0.3411, 0.2896], ["C", "2a", 0.3208, 0.1269, 0.033], ["C", "2a", 0.354, 0.8722, 0.4121], ["C", "2a", 0.3723, 0.0341, 0.8391], ["C", "2a", 0.3863, 0.9075, 0.5098], ["C", "2a", 0.3997, 0.9905, 0.736], ["C", "2a", 0.405, 0.411, 0.2806], ["C", "2a", 0.4559, 0.5884, 0.0966], ["C", "2a", 0.4819, 0.6368, 0.0012], ["H", "2a", -0.0041, 0.0571, 0.9965], ["H", "2a", 0.0403, 0.9759, 0.8273], ["H", "2a", 0.0888, 0.594, 0.4554], ["H", "2a", 0.0855, 0.4137, 0.8726], ["H", "2a", 0.09, 0.2791, 0.3011], ["H", "2a", 0.1054, 0.0939, 0.6881], ["H", "2a", 0.2541, 0.8308, 0.2184], ["H", "2a", 0.3145, 0.6095, 0.6097], ["H", "2a", 0.2999, 0.1649, 0.1075], ["H", "2a", 0.3012, 0.5942, 0.1224], ["H", "2a", 0.3689, 0.554, 0.7865], ["H", "2a", 0.348, 0.6848, 0.9537], ["H", "2a", 0.4772, 0.8086, 0.375], ["H", "2a", 0.4645, 0.3717, 0.4511]], "relaxed_in": "r²SCAN+rVV10", "starting_structure": "a measured one from the Crystallography Open Database"}, "values": {"filled_shells": {"C 2p": {"electrons_per_atom": 3.1, "centre_eV": -5.52, "lower_mark_eV": -11.9, "upper_mark_eV": -1.5}, "H 1s": {"electrons_per_atom": 0.7, "centre_eV": -6.37, "lower_mark_eV": -10.3, "upper_mark_eV": -3.5}}, "shares_within_0.3_eV_of_the_valence_band_top_percent": {"C 2p": 99, "the rest": 1}, "shares_within_0.3_eV_of_the_conduction_band_bottom_percent": {"C 2p": 97, "the rest": 3}, "shares_of_the_highest_filled_state_percent": {"C 2p": 99, "the rest": 1}, "shares_of_the_lowest_empty_state_percent": {"C 2p": 97, "the rest": 3}}, "ground_state": {"method": "r²SCAN+rVV10", "program": "our DFT code", "energy_above_hull_meV_per_atom": 222, "magnetic_order": "none"}, "notes_on_the_results": {"notes": ["The remaining notes are on the crystal's structure and ground state.", "Its volume ends 5% smaller than in the measured structure from which it began. The calculation leaves out thermal and zero-point expansion."]}, "run_times": {"this_property": ["Our DFT code, r²SCAN+rVV10 single point with density of states (68 atoms, 48 k-points, 288-point k-mesh for the density of states): 5.3 min on 16 vCPUs (Intel Xeon)."]}}